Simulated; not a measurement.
{"material": "amorphous Ti₀.₉Zn₀.₁O₁.₃₈N₀.₃₅ on GaN", "family": "amorphous insulators on GaN and silicon carbide", "design": {"channel": "GaN", "host": "Ti", "guest": "Zn", "share": 0.1, "nitrogen": 0.2}, "what": "one periodic stack of amorphous Ti₀.₉Zn₀.₁O₁.₃₈N₀.₃₅ and GaN(0001), with two interfaces", "formula": "Ga120Ti38Zn4H18N136O65", "method": "Quenched from the melt with the learned potential PET-MAD, and partly relaxed in r²SCAN with the channel's inner planes held. The barriers use this stack's line-up, HSE06 edges for the channel, and dielectric-dependent PBE0 edges for the vibrating glass. The channel is two mirrored halves, whose backs are capped with hydrogen and face each other across a gap.", "check_against_measurements": {"summary": "Barriers for holes were compared with 18 photoemission values from three groups, mostly of simple oxides on GaN. A change of insulator within one group's values was 0.63 eV off, against 1.03 eV for predicting no change, but among the metal oxides alone it was hardly better than predicting no change. Barriers for electrons failed the same check (1.6 eV off, no better than no change), and oxynitrides, the interface's own dipole and the other properties are unchecked.", "properties": {"barrier for holes": {"bar": "missed, with an error in a change of 0.63 eV, where 0.5 was allowed and predicting no change gives 1.03", "least_change_taken_as_resolved": "0.65 eV"}}, "failed": {"barrier for electrons": "an error in a change of 1.63 eV, against a bar of 0.50 and 1.60 for predicting no change"}}, "known_limit": "Against 12 measured cases on GaN and SiC, ten of this method's conduction edges were within about 0.8 eV, as often high as low. MgO's was about 3 eV too low, and that of an oxide of Al and Ti 1.5 eV too high. So a change in the barrier for electrons between insulators was no better than predicting none.", "caveats": ["By our own rule, a cell is partly crystallised if its cations' strongest Bragg peak is over half a perfect crystal's. Glassy ones have 0.15 to 0.4 of it, and some lie between.", "The hybrid's gaps of these glasses can miss those of real films by about 2 eV either way. Silica's is 9.9 eV against a measured 8.9 (Afanas'ev and Stesmans, 2000), and MgO's barriers on GaN are 2.3 eV for holes and 0.1 for electrons, against a measured 1.2 and 2.8 (Supardan and colleagues, 2019)."], "against_photoemission": "This very pair wasn't compared. In the check's TiO₂ on GaN, the insulator's conduction edge over the channel's valence edge is 0.53 eV above one group's measured value, and the barrier for holes is 0.34 eV above one group's measured value. Nitrogen moves the valence edge, and this design may miss by another amount.", "quench_ps": 13.8, "partly_crystallised": false, "strongest_bragg_peak_of_the_cations": 0.289, "barriers_ev": {"electrons": 0.361, "holes": -0.099}, "r2scan_gap_at_one_k_point_ev": 1.664, "largest_force_left_ev_angstrom": 0.161, "structure_from_learned_potential": {"lattice_angstrom": [[9.567, 5.524, 0.0], [-9.567, 5.524, 0.0], [0.0, 0.0, 45.885]], "sites_fractional": [["Ga", 0.0009, 0.5003, 0.6105], ["Ga", 0.1681, 0.8311, 0.6103], ["Ga", 0.998, 0.994, 0.6126], ["Ga", 0.1662, 0.3285, 0.6111], ["Ga", 0.3306, 0.662, 0.6125], ["Ga", 0.3317, 0.1634, 0.6107], ["Ga", 0.4981, 0.5, 0.6111], ["Ga", 0.6677, 0.8334, 0.6108], ["Ga", 0.5028, 0.001, 0.6103], ["Ga", 0.669, 0.3306, 0.61], ["Ga", 0.8251, 0.6588, 0.6143], ["Ga", 0.833, 0.1633, 0.6122], ["N", 0.1679, 0.6651, 0.597], ["N", 0.3338, 0.9986, 0.5968], ["N", 0.164, 0.1607, 0.5973], ["N", 0.3304, 0.4972, 0.5972], ["N", 0.4969, 0.83, 0.5984], ["N", 0.4996, 0.3319, 0.5986], ["N", 0.6653, 0.6643, 0.597], ["N", 0.8359, 0.9991, 0.5969], ["N", 0.6685, 0.1646, 0.5962], ["N", 0.834, 0.4999, 0.5971], ["N", 0.9965, 0.826, 0.5991], ["N", 0.0004, 0.3323, 0.5985], ["Ga", 0.1671, 0.6664, 0.5546], ["Ga", 0.3335, 0.9998, 0.5545], ["Ga", 0.1657, 0.1654, 0.5549], ["Ga", 0.333, 0.4999, 0.5549], ["Ga", 0.4995, 0.8325, 0.5553], ["Ga", 0.5, 0.3334, 0.5551], ["Ga", 0.6672, 0.6664, 0.555], ["Ga", 0.8341, 0.0003, 0.5549], ["Ga", 0.6674, 0.1664, 0.5544], ["Ga", 0.8337, 0.501, 0.5549], ["Ga", 0.9988, 0.8321, 0.5557], ["Ga", 0.9997, 0.3328, 0.5553], ["N", 0.0, 0.5, 0.5409], ["N", 0.1667, 0.8333, 0.5409], ["N", 0.0, 0.0, 0.5409], ["N", 0.1667, 0.3333, 0.5409], ["N", 0.3333, 0.6667, 0.5409], ["N", 0.3333, 0.1667, 0.5409], ["N", 0.5, 0.5, 0.5409], ["N", 0.6667, 0.8333, 0.5409], ["N", 0.5, 0.0, 0.5409], ["N", 0.6667, 0.3333, 0.5409], ["N", 0.8333, 0.6667, 0.5409], ["N", 0.8333, 0.1667, 0.5409], ["Ga", 0.0, 0.5, 0.4983], ["Ga", 0.1667, 0.8333, 0.4983], ["Ga", 0.0, 0.0, 0.4983], ["Ga", 0.1667, 0.3333, 0.4983], ["Ga", 0.3333, 0.6667, 0.4983], ["Ga", 0.3333, 0.1667, 0.4983], ["Ga", 0.5, 0.5, 0.4983], ["Ga", 0.6667, 0.8333, 0.4983], ["Ga", 0.5, 0.0, 0.4983], ["Ga", 0.6667, 0.3333, 0.4983], ["Ga", 0.8333, 0.6667, 0.4983], ["Ga", 0.8333, 0.1667, 0.4983], ["N", 0.1667, 0.6667, 0.4843], ["N", 0.3333, 1.0, 0.4843], ["N", 0.1667, 0.1667, 0.4843], ["N", 0.3333, 0.5, 0.4843], ["N", 0.5, 0.8333, 0.4843], ["N", 0.5, 0.3333, 0.4843], ["N", 0.6667, 0.6667, 0.4843], ["N", 0.8333, 1.0, 0.4843], ["N", 0.6667, 0.1667, 0.4843], ["N", 0.8333, 0.5, 0.4843], ["N", 0.0, 0.8333, 0.4843], ["N", 1.0, 0.3333, 0.4843], ["Ga", 0.1667, 0.6667, 0.4417], ["Ga", 0.3333, 1.0, 0.4417], ["Ga", 0.1667, 0.1667, 0.4417], ["Ga", 0.3333, 0.5, 0.4417], ["Ga", 0.5, 0.8333, 0.4417], ["Ga", 0.5, 0.3333, 0.4417], ["Ga", 0.6667, 0.6667, 0.4417], ["Ga", 0.8333, 1.0, 0.4417], ["Ga", 0.6667, 0.1667, 0.4417], ["Ga", 0.8333, 0.5, 0.4417], ["Ga", 0.0, 0.8333, 0.4417], ["Ga", 1.0, 0.3333, 0.4417], ["N", 0.0, 0.5, 0.4277], ["N", 0.1667, 0.8333, 0.4277], ["N", 0.0, 0.0, 0.4277], ["N", 0.1667, 0.3333, 0.4277], ["N", 0.3333, 0.6667, 0.4277], ["N", 0.3333, 0.1667, 0.4277], ["N", 0.5, 0.5, 0.4277], ["N", 0.6667, 0.8333, 0.4277], ["N", 0.5, 0.0, 0.4277], ["N", 0.6667, 0.3333, 0.4277], ["N", 0.8333, 0.6667, 0.4277], ["N", 0.8333, 0.1667, 0.4277], ["Ga", 0.0, 0.5, 0.3851], ["Ga", 0.1667, 0.8333, 0.3851], ["Ga", 0.0, 0.0, 0.3851], ["Ga", 0.1667, 0.3333, 0.3851], ["Ga", 0.3333, 0.6667, 0.3851], ["Ga", 0.3333, 0.1667, 0.3851], ["Ga", 0.5, 0.5, 0.3851], ["Ga", 0.6667, 0.8333, 0.3851], ["Ga", 0.5, 0.0, 0.3851], ["Ga", 0.6667, 0.3333, 0.3851], ["Ga", 0.8333, 0.6667, 0.3851], ["Ga", 0.8333, 0.1667, 0.3851], ["N", 0.1667, 0.6667, 0.3711], ["N", 0.3333, 1.0, 0.3711], ["N", 0.1667, 0.1667, 0.3711], ["N", 0.3333, 0.5, 0.3711], ["N", 0.5, 0.8333, 0.3711], ["N", 0.5, 0.3333, 0.3711], ["N", 0.6667, 0.6667, 0.3711], ["N", 0.8333, 1.0, 0.3711], ["N", 0.6667, 0.1667, 0.3711], ["N", 0.8333, 0.5, 0.3711], ["N", 0.0, 0.8333, 0.3711], ["N", 1.0, 0.3333, 0.3711], ["H", 0.3333, 1.0, 0.3489], ["H", 0.1667, 0.1667, 0.3489], ["H", 0.3333, 0.5, 0.3489], ["H", 0.5, 0.8333, 0.3489], ["H", 0.6667, 0.6667, 0.3489], ["H", 0.6667, 0.1667, 0.3489], ["H", 0.8333, 0.5, 0.3489], ["H", 0.0, 0.8333, 0.3489], ["H", 1.0, 0.3333, 0.3489], ["Ga", 0.9988, 0.5053, 0.9974], ["Ga", 0.1681, 0.8324, 0.001], ["Ga", 0.0015, 0.0002, 0.9995], ["Ga", 0.1678, 0.3363, 0.0076], ["Ga", 0.3398, 0.6739, 0.0009], ["Ga", 0.3384, 0.1676, 0.0003], ["Ga", 0.5022, 0.5016, 0.9998], ["Ga", 0.6694, 0.8365, 0.0005], ["Ga", 0.5005, 0.0029, 1.0], ["Ga", 0.6646, 0.3343, 0.9999], ["Ga", 0.8361, 0.6713, 0.9997], ["Ga", 0.8332, 0.1697, 0.9987], ["N", 0.1679, 0.6647, 0.0135], ["N", 0.3315, 0.9999, 0.0147], ["N", 0.1691, 0.1684, 0.0134], ["N", 0.3358, 0.5029, 0.0144], ["N", 0.5056, 0.84, 0.0148], ["N", 0.5007, 0.3358, 0.0142], ["N", 0.6678, 0.6678, 0.014], ["N", 0.8371, 0.0058, 0.0133], ["N", 0.6676, 0.1694, 0.0139], ["N", 0.8323, 0.502, 0.0136], ["N", 0.0037, 0.8364, 0.0145], ["N", 0.0009, 0.3386, 0.0132], ["Ga", 0.1663, 0.6659, 0.0563], ["Ga", 0.3332, 0.9995, 0.0568], ["Ga", 0.1669, 0.1648, 0.0571], ["Ga", 0.3357, 0.5022, 0.0575], ["Ga", 0.5014, 0.8351, 0.0568], ["Ga", 0.5007, 0.3339, 0.0566], ["Ga", 0.6673, 0.6669, 0.0565], ["Ga", 0.8337, 0.0009, 0.0561], ["Ga", 0.6665, 0.1668, 0.0563], ["Ga", 0.8331, 0.5004, 0.0561], ["Ga", 0.0004, 0.8334, 0.0567], ["Ga", 0.9979, 0.3342, 0.0569], ["N", 0.0, 0.5, 0.0705], ["N", 0.1667, 0.8333, 0.0705], ["N", 0.0, 0.0, 0.0705], ["N", 0.1667, 0.3333, 0.0705], ["N", 0.3333, 0.6667, 0.0705], ["N", 0.3333, 0.1667, 0.0705], ["N", 0.5, 0.5, 0.0705], ["N", 0.6667, 0.8333, 0.0705], ["N", 0.5, 0.0, 0.0705], ["N", 0.6667, 0.3333, 0.0705], ["N", 0.8333, 0.6667, 0.0705], ["N", 0.8333, 0.1667, 0.0705], ["Ga", 0.0, 0.5, 0.1132], ["Ga", 0.1667, 0.8333, 0.1132], ["Ga", 0.0, 0.0, 0.1132], ["Ga", 0.1667, 0.3333, 0.1132], ["Ga", 0.3333, 0.6667, 0.1132], ["Ga", 0.3333, 0.1667, 0.1132], ["Ga", 0.5, 0.5, 0.1132], ["Ga", 0.6667, 0.8333, 0.1132], ["Ga", 0.5, 0.0, 0.1132], ["Ga", 0.6667, 0.3333, 0.1132], ["Ga", 0.8333, 0.6667, 0.1132], ["Ga", 0.8333, 0.1667, 0.1132], ["N", 0.1667, 0.6667, 0.1272], ["N", 0.3333, 1.0, 0.1272], ["N", 0.1667, 0.1667, 0.1272], ["N", 0.3333, 0.5, 0.1272], ["N", 0.5, 0.8333, 0.1272], ["N", 0.5, 0.3333, 0.1272], ["N", 0.6667, 0.6667, 0.1272], ["N", 0.8333, 1.0, 0.1272], ["N", 0.6667, 0.1667, 0.1272], ["N", 0.8333, 0.5, 0.1272], ["N", 0.0, 0.8333, 0.1272], ["N", 1.0, 0.3333, 0.1272], ["Ga", 0.1667, 0.6667, 0.1698], ["Ga", 0.3333, 1.0, 0.1698], ["Ga", 0.1667, 0.1667, 0.1698], ["Ga", 0.3333, 0.5, 0.1698], ["Ga", 0.5, 0.8333, 0.1698], ["Ga", 0.5, 0.3333, 0.1698], ["Ga", 0.6667, 0.6667, 0.1698], ["Ga", 0.8333, 1.0, 0.1698], ["Ga", 0.6667, 0.1667, 0.1698], ["Ga", 0.8333, 0.5, 0.1698], ["Ga", 0.0, 0.8333, 0.1698], ["Ga", 1.0, 0.3333, 0.1698], ["N", 0.0, 0.5, 0.1838], ["N", 0.1667, 0.8333, 0.1838], ["N", 0.0, 0.0, 0.1838], ["N", 0.1667, 0.3333, 0.1838], ["N", 0.3333, 0.6667, 0.1838], ["N", 0.3333, 0.1667, 0.1838], ["N", 0.5, 0.5, 0.1838], ["N", 0.6667, 0.8333, 0.1838], ["N", 0.5, 0.0, 0.1838], ["N", 0.6667, 0.3333, 0.1838], ["N", 0.8333, 0.6667, 0.1838], ["N", 0.8333, 0.1667, 0.1838], ["Ga", 0.0, 0.5, 0.2264], ["Ga", 0.1667, 0.8333, 0.2264], ["Ga", 0.0, 0.0, 0.2264], ["Ga", 0.1667, 0.3333, 0.2264], ["Ga", 0.3333, 0.6667, 0.2264], ["Ga", 0.3333, 0.1667, 0.2264], ["Ga", 0.5, 0.5, 0.2264], ["Ga", 0.6667, 0.8333, 0.2264], ["Ga", 0.5, 0.0, 0.2264], ["Ga", 0.6667, 0.3333, 0.2264], ["Ga", 0.8333, 0.6667, 0.2264], ["Ga", 0.8333, 0.1667, 0.2264], ["N", 0.1667, 0.6667, 0.2404], ["N", 0.3333, 1.0, 0.2404], ["N", 0.1667, 0.1667, 0.2404], ["N", 0.3333, 0.5, 0.2404], ["N", 0.5, 0.8333, 0.2404], ["N", 0.5, 0.3333, 0.2404], ["N", 0.6667, 0.6667, 0.2404], ["N", 0.8333, 1.0, 0.2404], ["N", 0.6667, 0.1667, 0.2404], ["N", 0.8333, 0.5, 0.2404], ["N", 0.0, 0.8333, 0.2404], ["N", 1.0, 0.3333, 0.2404], ["H", 0.3333, 1.0, 0.2626], ["H", 0.1667, 0.1667, 0.2626], ["H", 0.3333, 0.5, 0.2626], ["H", 0.5, 0.8333, 0.2626], ["H", 0.6667, 0.6667, 0.2626], ["H", 0.6667, 0.1667, 0.2626], ["H", 0.8333, 0.5, 0.2626], ["H", 0.0, 0.8333, 0.2626], ["H", 1.0, 0.3333, 0.2626], ["Ti", 0.6616, 0.6935, 0.6739], ["N", 0.0267, 0.7404, 0.8346], ["O", 0.1703, 0.806, 0.9598], ["O", 0.8767, 0.0266, 0.754], ["Ti", 0.6984, 0.1876, 0.6738], ["O", 0.8042, 0.3516, 0.9024], ["O", 0.1921, 0.179, 0.762], ["O", 0.6518, 0.33, 0.9586], ["O", 0.4241, 0.3914, 0.7988], ["O", 0.8029, 0.8253, 0.698], ["Zn", 0.1688, 0.1008, 0.9352], ["Ti", 0.4384, 0.7303, 0.7849], ["N", 0.6934, 0.6966, 0.854], ["N", 0.0947, 0.3, 0.8795], ["Ti", 0.6521, 0.327, 0.8796], ["N", 0.0901, 0.6505, 0.9006], ["Ti", 0.3679, 0.9916, 0.7964], ["O", 0.4885, 0.5255, 0.6509], ["Ti", 0.353, 0.009, 0.6717], ["O", 0.471, 0.0047, 0.9613], ["O", 0.3051, 0.8435, 0.6978], ["O", 0.5574, 0.828, 0.7556], ["O", 0.0256, 0.1274, 0.6994], ["Ti", 0.7041, 0.9859, 0.7398], ["O", 0.6235, 0.9748, 0.8133], ["Ti", 0.4878, 0.2871, 0.931], ["O", 0.2984, 0.5488, 0.7707], ["O", 0.7678, 0.3519, 0.7934], ["N", 0.0672, 0.323, 0.7539], ["O", 0.2158, 0.979, 0.9155], ["Ti", 0.1906, 0.1866, 0.6764], ["O", 0.7062, 0.334, 0.6494], ["Ti", 0.2365, 0.3395, 0.7829], ["O", 0.2045, 0.9824, 0.8048], ["Zn", 0.1587, 0.9224, 0.8529], ["Ti", 0.2361, 0.912, 0.7291], ["O", 0.8956, 0.7379, 0.9089], ["O", 0.7995, 0.3466, 0.6973], ["N", 0.6989, 0.1492, 0.7507], ["Ti", 0.821, 0.6713, 0.8306], ["O", 0.1769, 0.7083, 0.7462], ["N", 0.5224, 0.169, 0.8036], ["O", 0.0698, 0.8665, 0.7492], ["Ti", 0.1297, 0.4042, 0.8447], ["O", 0.8613, 0.1923, 0.7997], ["O", 0.3027, 0.3344, 0.6987], ["Ti", 0.4902, 0.015, 0.8761], ["O", 0.3839, 0.8645, 0.9056], ["O", 0.901, 0.8738, 0.8075], ["N", 0.8194, 0.145, 0.6531], ["Ti", 0.9916, 0.6565, 0.7425], ["O", 0.5735, 0.3376, 0.7515], ["Ti", 0.0469, 0.1552, 0.7392], ["O", 0.6862, 0.8237, 0.9607], ["O", 0.5206, 0.694, 0.8159], ["Ti", 0.4889, 0.644, 0.9399], ["O", 0.3443, 0.4584, 0.8535], ["Ti", 0.2834, 0.3925, 0.8916], ["Ti", 0.8297, 0.9951, 0.673], ["Ti", 0.8663, 0.2937, 0.768], ["O", 0.3176, 0.2787, 0.9149], ["O", 0.6808, 0.539, 0.8084], ["O", 0.2278, 0.0285, 0.7006], ["O", 0.3908, 0.6939, 0.9628], ["Ti", 0.326, 0.9387, 0.9358], ["O", 0.8378, 0.0143, 0.8484], ["Ti", 0.544, 0.1679, 0.7378], ["O", 0.0118, 0.5354, 0.6513], ["O", 0.6151, 0.4476, 0.9076], ["N", 0.3796, 0.0183, 0.7542], ["O", 0.4964, 0.6291, 0.6986], ["Ti", 0.6856, 0.1632, 0.8162], ["O", 0.1897, 0.3154, 0.6508], ["Ti", 0.0156, 0.5963, 0.8591], ["O", 0.5608, 0.8884, 0.8687], ["Ti", 0.7262, 0.6307, 0.8913], ["O", 0.8374, 0.2097, 0.9596], ["O", 0.921, 0.6593, 0.7798], ["O", 0.9992, 0.9892, 0.6538], ["Zn", 0.9555, 0.0863, 0.8118], ["O", 0.9631, 0.476, 0.7484], ["Ti", 0.837, 0.8487, 0.9372], ["O", 0.2031, 0.8359, 0.6507], ["Ti", 0.5106, 0.5021, 0.8331], ["O", 0.9767, 0.4292, 0.8414], ["O", 0.5459, 0.3817, 0.8528], ["Ti", 0.1769, 0.6789, 0.6766], ["N", 0.963, 0.514, 0.9565], ["O", 0.2007, 0.542, 0.7033], ["O", 0.2151, 0.6136, 0.8558], ["Ti", 0.6524, 0.8609, 0.841], ["N", 0.3395, 0.5634, 0.9105], ["Ti", 0.5916, 0.3549, 0.7904], ["O", 0.3109, 0.1366, 0.6514], ["O", 0.7107, 0.0232, 0.7011], ["Ti", 0.8559, 0.5031, 0.6731], ["Ti", 0.0095, 0.6799, 0.9363], ["O", 0.296, 0.6328, 0.6532], ["O", 0.0031, 0.9994, 0.9594], ["Ti", 0.978, 0.0904, 0.877], ["Ti", 0.2669, 0.6735, 0.8931], ["O", 0.4908, 0.5011, 0.9594], ["O", 0.0972, 0.0432, 0.866], ["N", 0.5119, 0.174, 0.9038], ["N", 0.7945, 0.6303, 0.6561], ["N", 0.125, 0.2811, 0.8145], ["Zn", 0.9552, 0.804, 0.6775], ["O", 0.35, 0.1705, 0.9603], ["O", 0.6541, 0.7157, 0.9139], ["N", 0.6887, 0.8419, 0.6513], ["O", 0.3568, 0.9745, 0.8517], ["N", 0.9978, 0.6653, 0.6991], ["Ti", 0.0296, 0.8416, 0.7914], ["Ti", 0.3517, 0.5063, 0.6785], ["O", 0.816, 0.5451, 0.8634], ["O", 0.3472, 0.815, 0.7977], ["O", 0.8966, 0.9936, 0.9101], ["O", 0.5098, 0.0391, 0.6502], ["Ti", 0.1545, 0.5178, 0.7418], ["Ti", 0.8166, 0.3418, 0.9415], ["O", 0.6516, 0.1772, 0.8561], ["O", 0.5141, 0.1322, 0.6989], ["O", 0.8709, 0.7126, 0.9604]]}, "structure_after_r2scan": {"lattice_angstrom": [[9.567, 5.524, 0.0], [-9.567, 5.524, 0.0], [0.0, 0.0, 45.885]], "sites_fractional": [["Ga", 0.001, 0.5009, 0.6108], ["Ga", 0.169, 0.8314, 0.6108], ["Ga", 0.9985, 0.9947, 0.6128], ["Ga", 0.1666, 0.3287, 0.6113], ["Ga", 0.3303, 0.6615, 0.6127], ["Ga", 0.3314, 0.1629, 0.6111], ["Ga", 0.4982, 0.5002, 0.6113], ["Ga", 0.6677, 0.8328, 0.6112], ["Ga", 0.5024, 0.0016, 0.6106], ["Ga", 0.6695, 0.3307, 0.6103], ["Ga", 0.8253, 0.6583, 0.6145], ["Ga", 0.8326, 0.1628, 0.6126], ["N", 0.1681, 0.6652, 0.5972], ["N", 0.3338, 0.9989, 0.5969], ["N", 0.1645, 0.1612, 0.5974], ["N", 0.3307, 0.4974, 0.5973], ["N", 0.497, 0.8303, 0.5987], ["N", 0.4998, 0.3318, 0.5988], ["N", 0.6655, 0.6642, 0.5972], ["N", 0.8359, 0.999, 0.5971], ["N", 0.6686, 0.1647, 0.5964], ["N", 0.8344, 0.4997, 0.5972], ["N", 0.9974, 0.8266, 0.5994], ["N", 0.0005, 0.3325, 0.5987], ["Ga", 0.1672, 0.6666, 0.5549], ["Ga", 0.3335, 1.0, 0.5547], ["Ga", 0.1658, 0.1655, 0.5551], ["Ga", 0.333, 0.5, 0.555], ["Ga", 0.4994, 0.8326, 0.5555], ["Ga", 0.5, 0.3333, 0.5554], ["Ga", 0.6672, 0.6665, 0.5551], ["Ga", 0.8341, 0.0002, 0.5551], ["Ga", 0.6674, 0.1664, 0.5546], ["Ga", 0.8337, 0.501, 0.555], ["Ga", 0.9988, 0.8321, 0.556], ["Ga", 0.9998, 0.3329, 0.5555], ["N", 0.0, 0.5, 0.5409], ["N", 0.1667, 0.8333, 0.5409], ["N", 0.0, 0.0, 0.5409], ["N", 0.1667, 0.3333, 0.5409], ["N", 0.3333, 0.6667, 0.5409], ["N", 0.3333, 0.1667, 0.5409], ["N", 0.5, 0.5, 0.5409], ["N", 0.6667, 0.8333, 0.5409], ["N", 0.5, 0.0, 0.5409], ["N", 0.6667, 0.3333, 0.5409], ["N", 0.8333, 0.6667, 0.5409], ["N", 0.8333, 0.1667, 0.5409], ["Ga", 0.0, 0.5, 0.4983], ["Ga", 0.1667, 0.8333, 0.4983], ["Ga", 0.0, 0.0, 0.4983], ["Ga", 0.1667, 0.3333, 0.4983], ["Ga", 0.3333, 0.6667, 0.4983], ["Ga", 0.3333, 0.1667, 0.4983], ["Ga", 0.5, 0.5, 0.4983], ["Ga", 0.6667, 0.8333, 0.4983], ["Ga", 0.5, 0.0, 0.4983], ["Ga", 0.6667, 0.3333, 0.4983], ["Ga", 0.8333, 0.6667, 0.4983], ["Ga", 0.8333, 0.1667, 0.4983], ["N", 0.1667, 0.6667, 0.4843], ["N", 0.3333, 1.0, 0.4843], ["N", 0.1667, 0.1667, 0.4843], ["N", 0.3333, 0.5, 0.4843], ["N", 0.5, 0.8333, 0.4843], ["N", 0.5, 0.3333, 0.4843], ["N", 0.6667, 0.6667, 0.4843], ["N", 0.8333, 1.0, 0.4843], ["N", 0.6667, 0.1667, 0.4843], ["N", 0.8333, 0.5, 0.4843], ["N", 0.0, 0.8333, 0.4843], ["N", 1.0, 0.3333, 0.4843], ["Ga", 0.1667, 0.6667, 0.4417], ["Ga", 0.3333, 1.0, 0.4417], ["Ga", 0.1667, 0.1667, 0.4417], ["Ga", 0.3333, 0.5, 0.4417], ["Ga", 0.5, 0.8333, 0.4417], ["Ga", 0.5, 0.3333, 0.4417], ["Ga", 0.6667, 0.6667, 0.4417], ["Ga", 0.8333, 1.0, 0.4417], ["Ga", 0.6667, 0.1667, 0.4417], ["Ga", 0.8333, 0.5, 0.4417], ["Ga", 0.0, 0.8333, 0.4417], ["Ga", 1.0, 0.3333, 0.4417], ["N", 0.0, 0.5, 0.4277], ["N", 0.1667, 0.8333, 0.4277], ["N", 0.0, 0.0, 0.4277], ["N", 0.1667, 0.3333, 0.4277], ["N", 0.3333, 0.6667, 0.4277], ["N", 0.3333, 0.1667, 0.4277], ["N", 0.5, 0.5, 0.4277], ["N", 0.6667, 0.8333, 0.4277], ["N", 0.5, 0.0, 0.4277], ["N", 0.6667, 0.3333, 0.4277], ["N", 0.8333, 0.6667, 0.4277], ["N", 0.8333, 0.1667, 0.4277], ["Ga", 0.0, 0.5, 0.3851], ["Ga", 0.1667, 0.8333, 0.3851], ["Ga", 0.0, 0.0, 0.3851], ["Ga", 0.1667, 0.3333, 0.3851], ["Ga", 0.3333, 0.6667, 0.3851], ["Ga", 0.3333, 0.1667, 0.3851], ["Ga", 0.5, 0.5, 0.3851], ["Ga", 0.6667, 0.8333, 0.3851], ["Ga", 0.5, 0.0, 0.3851], ["Ga", 0.6667, 0.3333, 0.3851], ["Ga", 0.8333, 0.6667, 0.3851], ["Ga", 0.8333, 0.1667, 0.3851], ["N", 0.1667, 0.6667, 0.3711], ["N", 0.3333, 1.0, 0.3711], ["N", 0.1667, 0.1667, 0.3711], ["N", 0.3333, 0.5, 0.3711], ["N", 0.5, 0.8333, 0.3711], ["N", 0.5, 0.3333, 0.3711], ["N", 0.6667, 0.6667, 0.3711], ["N", 0.8333, 1.0, 0.3711], ["N", 0.6667, 0.1667, 0.3711], ["N", 0.8333, 0.5, 0.3711], ["N", 0.0, 0.8333, 0.3711], ["N", 1.0, 0.3333, 0.3711], ["H", 0.3333, 1.0, 0.3489], ["H", 0.1667, 0.1667, 0.3489], ["H", 0.3333, 0.5, 0.3489], ["H", 0.5, 0.8333, 0.3489], ["H", 0.6667, 0.6667, 0.3489], ["H", 0.6667, 0.1667, 0.3489], ["H", 0.8333, 0.5, 0.3489], ["H", 0.0, 0.8333, 0.3489], ["H", 1.0, 0.3333, 0.3489], ["Ga", 0.9981, 0.5073, 0.9968], ["Ga", 0.1684, 0.8345, 0.9999], ["Ga", 0.9999, 0.9998, 0.9994], ["Ga", 0.167, 0.3364, 0.0069], ["Ga", 0.339, 0.6736, 0.0009], ["Ga", 0.3361, 0.1643, 0.9987], ["Ga", 0.5003, 0.501, 0.9993], ["Ga", 0.6682, 0.8366, 0.0004], ["Ga", 0.4995, 0.0008, 0.9999], ["Ga", 0.6631, 0.3348, 0.9996], ["Ga", 0.8352, 0.6715, 0.9997], ["Ga", 0.832, 0.1711, 0.9981], ["N", 0.1675, 0.6668, 0.0131], ["N", 0.3318, 0.0002, 0.0145], ["N", 0.1692, 0.1685, 0.0128], ["N", 0.335, 0.5026, 0.0144], ["N", 0.5048, 0.839, 0.0151], ["N", 0.4968, 0.3335, 0.0135], ["N", 0.6662, 0.667, 0.0139], ["N", 0.8362, 0.0068, 0.0133], ["N", 0.6658, 0.1693, 0.0136], ["N", 0.8309, 0.502, 0.0136], ["N", 0.0034, 0.8363, 0.0145], ["N", 0.0004, 0.3397, 0.0129], ["Ga", 0.1662, 0.6664, 0.056], ["Ga", 0.3331, 0.9996, 0.0565], ["Ga", 0.1672, 0.1648, 0.0567], ["Ga", 0.3355, 0.5021, 0.0573], ["Ga", 0.5014, 0.835, 0.0569], ["Ga", 0.4998, 0.3333, 0.0561], ["Ga", 0.6671, 0.6668, 0.0563], ["Ga", 0.8335, 0.0012, 0.056], ["Ga", 0.6661, 0.1667, 0.056], ["Ga", 0.8328, 0.5004, 0.056], ["Ga", 0.0005, 0.8333, 0.0565], ["Ga", 0.9977, 0.3344, 0.0565], ["N", 0.0, 0.5, 0.0705], ["N", 0.1667, 0.8333, 0.0705], ["N", 0.0, 0.0, 0.0705], ["N", 0.1667, 0.3333, 0.0705], ["N", 0.3333, 0.6667, 0.0705], ["N", 0.3333, 0.1667, 0.0705], ["N", 0.5, 0.5, 0.0705], ["N", 0.6667, 0.8333, 0.0705], ["N", 0.5, 0.0, 0.0705], ["N", 0.6667, 0.3333, 0.0705], ["N", 0.8333, 0.6667, 0.0705], ["N", 0.8333, 0.1667, 0.0705], ["Ga", 0.0, 0.5, 0.1132], ["Ga", 0.1667, 0.8333, 0.1132], ["Ga", 0.0, 0.0, 0.1132], ["Ga", 0.1667, 0.3333, 0.1132], ["Ga", 0.3333, 0.6667, 0.1132], ["Ga", 0.3333, 0.1667, 0.1132], ["Ga", 0.5, 0.5, 0.1132], ["Ga", 0.6667, 0.8333, 0.1132], ["Ga", 0.5, 0.0, 0.1132], ["Ga", 0.6667, 0.3333, 0.1132], ["Ga", 0.8333, 0.6667, 0.1132], ["Ga", 0.8333, 0.1667, 0.1132], ["N", 0.1667, 0.6667, 0.1272], ["N", 0.3333, 1.0, 0.1272], ["N", 0.1667, 0.1667, 0.1272], ["N", 0.3333, 0.5, 0.1272], ["N", 0.5, 0.8333, 0.1272], ["N", 0.5, 0.3333, 0.1272], ["N", 0.6667, 0.6667, 0.1272], ["N", 0.8333, 1.0, 0.1272], ["N", 0.6667, 0.1667, 0.1272], ["N", 0.8333, 0.5, 0.1272], ["N", 0.0, 0.8333, 0.1272], ["N", 1.0, 0.3333, 0.1272], ["Ga", 0.1667, 0.6667, 0.1698], ["Ga", 0.3333, 1.0, 0.1698], ["Ga", 0.1667, 0.1667, 0.1698], ["Ga", 0.3333, 0.5, 0.1698], ["Ga", 0.5, 0.8333, 0.1698], ["Ga", 0.5, 0.3333, 0.1698], ["Ga", 0.6667, 0.6667, 0.1698], ["Ga", 0.8333, 1.0, 0.1698], ["Ga", 0.6667, 0.1667, 0.1698], ["Ga", 0.8333, 0.5, 0.1698], ["Ga", 0.0, 0.8333, 0.1698], ["Ga", 1.0, 0.3333, 0.1698], ["N", 0.0, 0.5, 0.1838], ["N", 0.1667, 0.8333, 0.1838], ["N", 0.0, 0.0, 0.1838], ["N", 0.1667, 0.3333, 0.1838], ["N", 0.3333, 0.6667, 0.1838], ["N", 0.3333, 0.1667, 0.1838], ["N", 0.5, 0.5, 0.1838], ["N", 0.6667, 0.8333, 0.1838], ["N", 0.5, 0.0, 0.1838], ["N", 0.6667, 0.3333, 0.1838], ["N", 0.8333, 0.6667, 0.1838], ["N", 0.8333, 0.1667, 0.1838], ["Ga", 0.0, 0.5, 0.2264], ["Ga", 0.1667, 0.8333, 0.2264], ["Ga", 0.0, 0.0, 0.2264], ["Ga", 0.1667, 0.3333, 0.2264], ["Ga", 0.3333, 0.6667, 0.2264], ["Ga", 0.3333, 0.1667, 0.2264], ["Ga", 0.5, 0.5, 0.2264], ["Ga", 0.6667, 0.8333, 0.2264], ["Ga", 0.5, 0.0, 0.2264], ["Ga", 0.6667, 0.3333, 0.2264], ["Ga", 0.8333, 0.6667, 0.2264], ["Ga", 0.8333, 0.1667, 0.2264], ["N", 0.1667, 0.6667, 0.2404], ["N", 0.3333, 1.0, 0.2404], ["N", 0.1667, 0.1667, 0.2404], ["N", 0.3333, 0.5, 0.2404], ["N", 0.5, 0.8333, 0.2404], ["N", 0.5, 0.3333, 0.2404], ["N", 0.6667, 0.6667, 0.2404], ["N", 0.8333, 1.0, 0.2404], ["N", 0.6667, 0.1667, 0.2404], ["N", 0.8333, 0.5, 0.2404], ["N", 0.0, 0.8333, 0.2404], ["N", 1.0, 0.3333, 0.2404], ["H", 0.3333, 1.0, 0.2626], ["H", 0.1667, 0.1667, 0.2626], ["H", 0.3333, 0.5, 0.2626], ["H", 0.5, 0.8333, 0.2626], ["H", 0.6667, 0.6667, 0.2626], ["H", 0.6667, 0.1667, 0.2626], ["H", 0.8333, 0.5, 0.2626], ["H", 0.0, 0.8333, 0.2626], ["H", 1.0, 0.3333, 0.2626], ["Ti", 0.6619, 0.6915, 0.6742], ["N", 0.0285, 0.7504, 0.8382], ["O", 0.1728, 0.8257, 0.9589], ["O", 0.8748, 0.0202, 0.7548], ["Ti", 0.6977, 0.19, 0.6739], ["O", 0.7988, 0.3593, 0.903], ["O", 0.1912, 0.1786, 0.7622], ["O", 0.6496, 0.335, 0.9588], ["O", 0.4237, 0.3928, 0.7992], ["O", 0.8031, 0.8222, 0.6983], ["Zn", 0.1352, 0.0817, 0.9278], ["Ti", 0.4337, 0.724, 0.785], ["N", 0.6963, 0.7016, 0.8544], ["N", 0.0922, 0.3052, 0.8794], ["Ti", 0.6467, 0.3305, 0.8793], ["N", 0.0912, 0.6534, 0.9008], ["Ti", 0.373, 0.9872, 0.7984], ["O", 0.4896, 0.5259, 0.6509], ["Ti", 0.3525, 0.0065, 0.6726], ["O", 0.4653, 0.9875, 0.9613], ["O", 0.3055, 0.8412, 0.6983], ["O", 0.5544, 0.8269, 0.7564], ["O", 0.0272, 0.1258, 0.6999], ["Ti", 0.7046, 0.9834, 0.7407], ["O", 0.6085, 0.9739, 0.815], ["Ti", 0.4798, 0.2911, 0.9309], ["O", 0.2953, 0.5432, 0.7703], ["O", 0.7677, 0.3509, 0.7946], ["N", 0.0613, 0.3178, 0.7536], ["O", 0.1887, 0.9569, 0.9104], ["Ti", 0.191, 0.1859, 0.6763], ["O", 0.7079, 0.3338, 0.6495], ["Ti", 0.2356, 0.3391, 0.7828], ["O", 0.2143, 0.9864, 0.8037], ["Zn", 0.149, 0.9147, 0.8667], ["Ti", 0.2388, 0.9103, 0.7303], ["O", 0.8958, 0.7393, 0.909], ["O", 0.8021, 0.3467, 0.6973], ["N", 0.7017, 0.1487, 0.7512], ["Ti", 0.8233, 0.6764, 0.8308], ["O", 0.1781, 0.7057, 0.7468], ["N", 0.5228, 0.171, 0.805], ["O", 0.0735, 0.8651, 0.7508], ["Ti", 0.1294, 0.4104, 0.8447], ["O", 0.8569, 0.1873, 0.801], ["O", 0.3041, 0.334, 0.6985], ["Ti", 0.4846, 0.0119, 0.8762], ["O", 0.3788, 0.876, 0.907], ["O", 0.9044, 0.8784, 0.8081], ["N", 0.8176, 0.142, 0.6535], ["Ti", 0.9949, 0.6578, 0.7448], ["O", 0.5754, 0.3364, 0.7522], ["Ti", 0.0438, 0.1505, 0.7396], ["O", 0.6843, 0.8248, 0.9608], ["O", 0.5196, 0.6916, 0.8162], ["Ti", 0.4878, 0.6423, 0.9398], ["O", 0.3451, 0.4585, 0.8543], ["Ti", 0.2794, 0.3928, 0.892], ["Ti", 0.8303, 0.995, 0.6736], ["Ti", 0.8656, 0.2914, 0.769], ["O", 0.3014, 0.2716, 0.9159], ["O", 0.681, 0.5408, 0.8089], ["O", 0.2322, 0.0285, 0.7016], ["O", 0.3895, 0.6881, 0.9631], ["Ti", 0.3368, 0.9747, 0.9354], ["O", 0.8255, 0.0159, 0.849], ["Ti", 0.5446, 0.1654, 0.7389], ["O", 0.0135, 0.5379, 0.6516], ["O", 0.604, 0.447, 0.907], ["N", 0.3854, 0.0115, 0.7552], ["O", 0.4972, 0.6276, 0.6988], ["Ti", 0.6856, 0.1652, 0.8176], ["O", 0.1896, 0.3152, 0.651], ["Ti", 0.0153, 0.599, 0.8601], ["O", 0.5436, 0.8743, 0.8695], ["Ti", 0.7262, 0.6324, 0.891], ["O", 0.8353, 0.2154, 0.9595], ["O", 0.9296, 0.6624, 0.783], ["O", 0.0001, 0.9919, 0.6539], ["Zn", 0.9571, 0.0864, 0.8129], ["O", 0.9612, 0.4751, 0.7497], ["Ti", 0.8346, 0.8448, 0.9381], ["O", 0.2066, 0.8365, 0.651], ["Ti", 0.5082, 0.5035, 0.8325], ["O", 0.9766, 0.4339, 0.8414], ["O", 0.5464, 0.3812, 0.8525], ["Ti", 0.1791, 0.6775, 0.6771], ["N", 0.9656, 0.5235, 0.9562], ["O", 0.1992, 0.5394, 0.7036], ["O", 0.2157, 0.6169, 0.8568], ["Ti", 0.6432, 0.8598, 0.8416], ["N", 0.3404, 0.5684, 0.9104], ["Ti", 0.5937, 0.3549, 0.791], ["O", 0.3099, 0.1344, 0.6517], ["O", 0.7155, 0.0208, 0.7021], ["Ti", 0.8603, 0.5064, 0.6741], ["Ti", 0.0179, 0.6928, 0.9356], ["O", 0.2967, 0.6318, 0.6534], ["O", 0.997, 0.9949, 0.9597], ["Ti", 0.9737, 0.095, 0.8759], ["Ti", 0.2719, 0.683, 0.8936], ["O", 0.4862, 0.4944, 0.9588], ["O", 0.089, 0.0504, 0.8612], ["N", 0.496, 0.1687, 0.9056], ["N", 0.7955, 0.6295, 0.6562], ["N", 0.1252, 0.287, 0.8146], ["Zn", 0.9533, 0.8004, 0.6785], ["O", 0.3448, 0.1482, 0.9581], ["O", 0.6555, 0.7187, 0.9142], ["N", 0.689, 0.8398, 0.6516], ["O", 0.3498, 0.9703, 0.8525], ["N", 0.9978, 0.6629, 0.7004], ["Ti", 0.0378, 0.847, 0.7939], ["Ti", 0.3526, 0.5052, 0.6786], ["O", 0.8121, 0.5442, 0.864], ["O", 0.3397, 0.803, 0.7981], ["O", 0.9192, 0.0009, 0.9101], ["O", 0.5095, 0.0401, 0.6504], ["Ti", 0.1512, 0.5128, 0.742], ["Ti", 0.8152, 0.3501, 0.9419], ["O", 0.6464, 0.1786, 0.8581], ["O", 0.5177, 0.1288, 0.6997], ["O", 0.8655, 0.7134, 0.9604]]}, "definitions": "The barrier for holes is the channel's valence edge less the insulator's, and that for electrons is the insulator's conduction edge less the channel's. By our own rule, the glass's valence edge passes over one filled level for every 20 anions, which in oxides usually puts it 0.2 to 0.7 eV under the highest, and with nitrogen can put it further. Its conduction edge passes over up to as many empty levels that are spread over fewer than ten atoms.", "run_times": ["r²SCAN and HSE06 on the channel's crystal (4 atoms): 11 s on 16 vCPUs (Intel Xeon).", "melt, quench and vibrations of the glass with PET-MAD, 6 runs (109 atoms): 2,944 to 3,206 s each on 4 vCPUs (AMD EPYC).", "r²SCAN relaxation of the glass in the DFT code, 6 runs (109 atoms): 180 to 364 s each on 16 vCPUs (AMD EPYC).", "levels of the glass in the DFT code, once with HSE06 and twice with dielectric-dependent PBE0, 6 runs (109 atoms): 330 to 1,039 s each on 16 vCPUs (AMD EPYC, Intel Xeon).", "melt and quench of the insulator on the channel with PET-MAD, 10 runs (291 atoms): 1,472 to 1,752 s each on 16 vCPUs (AMD EPYC).", "r²SCAN relaxation of the stack in the DFT code, 10 runs (381 atoms): 394 to 645 s each on 16 vCPUs (AMD EPYC, Intel Xeon)."]}